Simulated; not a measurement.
{"title": "A matched pair for the selective deposition of SiGe or Ge: Ge₂H₆, with no inhibitor, on bare Ge and on SiO₂", "precursor": "Ge₂H₆ [digermane]", "series": ["Selective deposition: Ge₂H₆ [digermane], with no inhibitor, on two surfaces. The first is each member in turn, and the second is amorphous SiO₂ with 4.1 OH per nm²", "Selective deposition: each precursor, with no inhibitor, on two surfaces. The first is bare Ge(100), with buckled dimers (p(2×2)), and the second is amorphous SiO₂ with 4.1 OH per nm²"], "method": "Plane-wave PAW DFT, on periodic slabs. Learned potentials quenched any glass and proposed the poses and paths, and r²SCAN+rVV10 refined the lowest, so it gives the structures, bond lengths and charges. The other functionals' energies are single points on those structures, with hybrids only where the slab has a gap. A lower pose or path may exist, and only a few sorts of first reaction were searched.", "known_errors": "Such calculations failed our test of whether they predict a measured selectivity. A kinetic rule, which we fixed beforehand, turned their energies into a call of growth on one surface, on the other, or with no selectivity. It was right for 22 of 50 published cases (44%), where always saying “no selectivity” is right for 25. Of the 25 selective cases it got 6 and had 3 backwards, and it called 9 of the other 25 selective. Where all the functionals agreed it was right for 19 of 38. On 24 further cases it got 11, as does that same guess. This tests the slabs, the energies and that rule together, and says nothing of any one energy's accuracy. The simpler comparisons of rates that are given here weren't tested themselves, and neither they nor the methods' agreement should be read as a forecast of whether or where a film grows. Each surface is one small, ideal patch, which is taken to stay as it is. A rate is that of the most reactive site that was found, however scarce, so a face with few such sites can seem as reactive as one with many. Steps, grain boundaries, dirt, later reactions, the precursor's decomposition in the gas and the growth of nuclei are left out, so a ratio of first steps' rates isn't a film's selectivity. This method's transition states missed our check against measurements: r²SCAN+rVV10 put 18 of 19, mostly of small molecules on silicon and metals, lower against the gas than experiments do, and was off by 0.38 eV on average (76% of their mean size, or 3.7 decades in a rate at 250 °C), and rev-vdW-DF2 by 0.30 eV (59%). A second check judged r²SCAN+rVV10's mean errors by pass marks that we fixed beforehand. Its measurements are mostly of small molecules, and its desorptions mostly of weakly bound ones, near 200 K. The 55 free-energy barriers to desorption from metals were 22% off, mostly too high, which passes, but is no better than guessing one value for all (rev-vdW-DF2 was 30% off, mostly too low, and misses). Without Au and Ag r²SCAN+rVV10's error is 32%, which would miss. The 31 on bare oxides and graphite were 18% off, which passes (rev-vdW-DF2 was 29% off, and misses). The 20 prefactors of desorption were 1.5 decades off, mostly too high, which only just passes, but is no better than guessing one value for all. The 16 free-energy barriers to a first reaction on metals were 26% off, mostly too low, which misses (rev-vdW-DF2 was 26% off, mostly too low, and misses). The 14 free-energy barriers to a layer's decomposition on metals were 51% off, mostly too high, which misses, and is no better than guessing one value for all (rev-vdW-DF2 was 50% off, and misses). The worst was four times too high, in a perfect layer that left its fragments no free site, and 3 more layers gave no value. The 10 chances that a precursor reacts at a collision were 4.2 decades off, too high in 8, which misses, and is no better than guessing one value for all (rev-vdW-DF2 was 4.0 decades off, too high in 8, and misses). About half of those references are our estimates from the dose that saturates a face, whereas the calculation is for its best site. The 12 chances that H₂ or CH₄ reacts at a collision with a metal were 1.6 decades off, too high in 12, which passes (rev-vdW-DF2 was 1.0 decades off, too high in 10, and passes). The 43 full layers' densities were 27% off, which misses. On metals the outcome was right for 42 of 43 molecules that react on heating, and 18 of 27 that leave whole, which misses. Another 5 of its slowest cases hadn't ended. No rate was checked for a precursor of Mo, Ru or Hf, on a native oxide, or for any precursor on a layer. The SiO₂ slab isn't in its lowest form. The values here count from the slab as it was prepared, unless they say otherwise.", "definitions": "Energies are electronic ones, in eV, with no zero-point term. A binding energy, a top and a reaction energy count from the surface and the molecule apart, and are negative where they lie lower. A reaction's top is its highest saddle, or what stands in for one, and its products may lie higher still. Its barrier is that top above the whole molecule's bound state, as it's given. No barrier was searched between that state and the gas or a path's start, so the desorption barrier is taken as the binding's size. A reaction's values are those of the site where its path was followed, and its product may lie lower at another. A table of the fastest reaction's rates takes each method's own fastest at each temperature. A star marks what is bound to the surface, and ·H a molecule or ligand that has taken up a hydrogen.", "rates": {"about": "Rates are by transition-state theory, from each named method's energies on r²SCAN+rVV10's structures, with a value for each temperature. The spread is the range of the methods' logarithms. rev-vdW-DF2 and optB88-vdW are close kin, so their agreement shows little. Gases are ideal, with their translation, rigid rotation, symmetry number and spin. Calculated vibrations are r²SCAN+rVV10's harmonic ones, of the whole molecule and of the surface's light atoms that it engages. A small imaginary one counts as real, and any under 50 cm⁻¹ is raised to that. Estimated vibrations come from a rule of ours, which turns a gas's rigid motions into soft vibrations and is fitted to calculated ones, so their prefactors are only typical ones. On 919 calculated states, most of them outside that fit, it misses the free energy's thermal part by 12% on average (about 13-fold in a rate at 280 °C), and by far more with bulky ligands, so it's shifted to match a like calculated state where there is one. Every site is taken to cover 0.2 nm², to match the calculated one, to ignore its neighbours and to trap each molecule that strikes it while it's empty. Desorption follows from that by detailed balance. “At once” marks a constant over kT/h, about 10¹³ s⁻¹, where this theory fails and no spread is given. A reaction's rate is how fast an unreacted site is converted for good, if that were its only reaction. A product can fall back until its by-product leaves, or until a further step uses it up, which is assumed to take a second. Only the time that a site spends unreacted is counted, so a rate can exceed that step's. The rate includes the wait for a molecule, so it can't exceed the collisions, and methods that all reach that limit may still differ on the barrier. Tunnelling, other conformers and a weakly bound molecule's free gliding are left out, so the spread isn't the whole error. These are single steps on an ideal face, and not rates of growth.", "celsius": [400, 500, 600], "pressures_Pa": {"precursor": 10}}, "surfaces": {"bare Ge": {"is": "bare Ge(100), with buckled dimers (p(2×2))", "note": "The p(2×2) buckling stands in for the real face's closely related c(4×2).", "slab's_band_edges_from_the_vacuum_eV": {"r²SCAN+rVV10": {"highest_filled": -5.0, "lowest_empty": -4.58}, "HSE06-D3(BJ)": {"highest_filled": -5.1, "lowest_empty": -4.34}}}, "SiO₂": {"is": "amorphous SiO₂ with 4.1 OH per nm²", "note": "This is one patch of 1.5 nm² of one glass, whose sites differ from each other and from other patches'. It has strained small rings, and hollows about 5 Å deep.", "slab's_band_edges_from_the_vacuum_eV": {"r²SCAN+rVV10": {"highest_filled": -8.15, "lowest_empty": -1.93}, "HSE06-D3(BJ)": {"highest_filled": -9.09, "lowest_empty": -1.75}}}}, "precursor_on_the_clean_surfaces": {"bare Ge": {"cell": "1.28 nm², 72 atoms before the gas, 2×2 k-points and 510 eV", "doubts": ["Scissions were searched for within a row of dimers. One across the trough between two rows is given only if a pose fell that way, and its top might be lower, as one molecule's was by 0.25 eV."], "whole_molecule": {"held_by": "one of its H, which bridges to the face's Ge", "shortest_distances_Å": {"its H to the face's Ge": 1.9}, "its_most_stretched_bond": "Ge–H, by 5%", "binding_energy_eV": {"r²SCAN+rVV10": -0.62, "rev-vdW-DF2": -0.5, "optB88-vdW": -0.6, "HSE06-D3(BJ)": -0.8, "spread": "0.30 eV (48%)"}, "vibrations": "calculated", "desorption": {"log10_prefactor_per_second_at_500_C": 15.5, "log10_rate_constant_per_second": {"r²SCAN+rVV10": [12.0, 12.4, 12.8], "rev-vdW-DF2": [12.9, "at once", "at once"], "optB88-vdW": [12.1, 12.5, 12.9], "HSE06-D3(BJ)": [10.6, 11.2, 11.7], "spread": [2.3, null, null]}}}, "fastest_reaction_by_r²SCAN+rVV10_at_500_C": {"equation": "Ge₂H₆ → GeH₃* + GeH₃* (one of its paths)", "doubts": ["Its top is the highest structure on the lowest way through all that DFT's search calculated, and may be no true saddle.", "Some of these results are doubtful; see the notes after them."], "sort": "a reaction in which its Ge–Ge bond parts", "lengths_at_its_top_Å": {"Ge–Ge, parting": 2.67, "Ge–Ge, forming": 2.84}, "barrier_eV": {"r²SCAN+rVV10": 0.55, "rev-vdW-DF2": 0.56, "optB88-vdW": 0.59, "HSE06-D3(BJ)": 0.52, "spread": "0.07 eV (13%)"}, "top_eV": {"r²SCAN+rVV10": -0.06, "rev-vdW-DF2": 0.06, "optB88-vdW": -0.01, "HSE06-D3(BJ)": -0.28, "spread": "0.34 eV"}, "reaction_energy_eV": {"r²SCAN+rVV10": -1.98, "rev-vdW-DF2": -1.62, "optB88-vdW": -1.71, "HSE06-D3(BJ)": -2.16, "spread": "0.54 eV (27%)"}, "vibrations": "calculated", "log10_prefactor_per_second_at_500_C": 12.2, "notes_on_the_results": {"doubts": ["An approximate top stands in for its transition state, so its rate is rough."]}}, "log10_rate_of_the_fastest_reaction_per_site_per_second": {"r²SCAN+rVV10": [0.3, 0.3, -0.2], "rev-vdW-DF2": [-0.7, -1.1, -2.1], "optB88-vdW": [-0.2, -0.6, -1.6], "HSE06-D3(BJ)": [1.9, 1.6, 0.9], "spread": [2.6, 2.7, 3.0]}, "other_reactions": [{"equation": "Ge₂H₆ → GeH₂(GeH₃)* + H*", "r²SCAN+rVV10": {"top_eV": -0.16, "reaction_energy_eV": -1.72}, "notes_on_the_results": {"doubts": ["At 500 °C its product mostly falls back."]}}, {"equation": "Ge₂H₆ → GeH₃* + GeH₃* (one of its paths)", "doubts": ["Its top is the highest structure on the lowest way through all that DFT's search calculated, and may be no true saddle."], "r²SCAN+rVV10": {"top_eV": -0.06, "reaction_energy_eV": -1.98}}]}, "SiO₂": {"cell": "1.45 nm², 101 atoms before the gas, 1×1 k-points and 540 eV", "whole_molecule": {"held_by": "1 dihydrogen bond between its H and the face's H", "shortest_distances_Å": {"its H to the face's H": 1.8}, "bader_charge_of_the_bound_molecule_e": 0.05, "binding_energy_eV": {"r²SCAN+rVV10": -0.53, "rev-vdW-DF2": -0.52, "optB88-vdW": -0.73, "HSE06-D3(BJ)": -0.71, "ωB97M-V": -0.58, "spread": "0.21 eV (40%)"}, "vibrations": "calculated", "desorption": {"log10_prefactor_per_second_at_500_C": 15.3, "log10_rate_constant_per_second": {"r²SCAN+rVV10": [12.5, 12.9, 13.2], "rev-vdW-DF2": [12.6, 12.9, 13.2], "optB88-vdW": [11.1, 11.6, 12.0], "HSE06-D3(BJ)": [11.2, 11.8, 12.2], "ωB97M-V": [12.2, 12.6, 12.9], "spread": [1.5, 1.3, 1.2]}}}, "fastest_reaction_by_r²SCAN+rVV10_at_500_C": {"equation": "O–H* + Ge₂H₆ → O–GeH₂(GeH₃)* + H₂", "sort": "exchange of its H with the face's O–H", "lengths_at_its_top_Å": {"O–H, parting": 1.7, "Ge–H, parting": 2.03, "H–H, forming": 0.8, "Ge–O, forming": 2.88}, "barrier_eV": {"r²SCAN+rVV10": 1.74, "rev-vdW-DF2": 1.64, "optB88-vdW": 1.67, "HSE06-D3(BJ)": 1.9, "ωB97M-V": 1.83, "spread": "0.26 eV (15%)"}, "top_eV": {"r²SCAN+rVV10": 1.21, "rev-vdW-DF2": 1.11, "optB88-vdW": 0.94, "HSE06-D3(BJ)": 1.19, "ωB97M-V": 1.24, "spread": "0.30 eV (25%)"}, "reaction_energy_with_the_by_product_in_the_gas_eV": {"r²SCAN+rVV10": -0.38, "rev-vdW-DF2": -0.4, "optB88-vdW": -0.57, "HSE06-D3(BJ)": -0.41, "ωB97M-V": -0.39, "spread": "0.19 eV (50%)"}, "desorption_barrier_of_the_by_product_eV": {"r²SCAN+rVV10": 0.01, "rev-vdW-DF2": 0.01, "optB88-vdW": 0.03, "HSE06-D3(BJ)": 0.04, "ωB97M-V": 0.02, "spread": "0.03 eV"}, "vibrations": "calculated", "log10_prefactor_per_second_at_500_C": 11.7}, "log10_rate_of_the_fastest_reaction_per_site_per_second": {"r²SCAN+rVV10": [-9.2, -8.0, -7.0], "rev-vdW-DF2": [-8.5, -7.4, -6.5], "optB88-vdW": [-7.2, -6.2, -5.5], "HSE06-D3(BJ)": [-9.1, -7.9, -7.0], "ωB97M-V": [-9.5, -8.2, -7.2], "spread": [2.3, 2.0, 1.7]}, "other_reactions": [{"equation": "O–H* + Ge₂H₆ → O–GeH₃* + GeH₄", "r²SCAN+rVV10": {"top_eV": 1.57, "reaction_energy_with_the_by_product_in_the_gas_eV": -0.1}}]}}, "comparison": {"about": "These are calculated steps on ideal slabs, and no forecast of whether or where a film grows, even where the methods agree. A rule that we built on such steps called 22 of 50 published cases of selective deposition rightly (44%), where always saying “no selectivity” gets 25. What follows comes from the same states as the rates above. The precursor's uptake is how often an empty site gains it for at least a second. Where the bound molecule stays that long, every collision is assumed to count, less any that a calculated saddle before that state turns back. Otherwise it's the collisions times the chance of its likeliest reaction that leaves its central atom there. It has a range where a product can fall back or carry that atom off, or where the whole molecule, if it ignored its neighbours, would fill most sites but leaves within a second, as the further step that uses that state up takes a second or no time. Where r²SCAN+rVV10 has a by-product leave within that second, its calculated exit is the further step, and gives no range.", "log10_of_the_precursor's_uptake_on_bare Ge_over_that_on_SiO₂": {"r²SCAN+rVV10": [9.5, 8.2, "6.9 to 8.0"], "rev-vdW-DF2": [7.8, "6.3 to 7.4", "4.4 to 6.6"], "optB88-vdW": [7.0, 5.7, "3.9 to 5.9"], "HSE06-D3(BJ)": [11.0, 9.6, 7.9], "spread": [4.0, 3.9, 4.0]}, "at_500_C": "By r²SCAN+rVV10, on bare Ge the precursor is taken up by reacting (Ge₂H₆ → GeH₃* + GeH₃* (one of its paths)), at very roughly 10^0 s⁻¹. On bare Ge the top is approximate, so the rate is rough. On SiO₂ the precursor is taken up by reacting (O–H* + Ge₂H₆ → O–GeH₂(GeH₃)* + H₂), at about 10^-8 s⁻¹. Its calculated uptake is at least tenfold faster on bare Ge by all 4 methods."}, "run_times": {"about": "Measured hours of all the calculations that this pair draws on, most of which other records share. A card is a GPU.", "programs": ["dft", "dft", "PET-MAD-S 1.6.0", "simple-dftd3 1.7"], "r²SCAN+rVV10": {"core_hours": 403.62}, "rev-vdW-DF2": {"core_hours": 15.27}, "optB88-vdW": {"core_hours": 15.24}, "HSE06-D3(BJ)": {"core_hours": 57.44}, "ωB97M-V": {"core_hours": 24.74, "card_hours": 0.01}, "searches, and other runs": {"core_hours": 106.13, "card_hours": 0.17}}}